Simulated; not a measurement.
{"film": "amorphous InGaZnO₄ of low density (5.24 g/cm³)", "defect": "an oxygen vacancy", "method": "Plane-wave PAW DFT in VASP 6.6.1, with the potentials In_d, Ga_d_GW, Zn, O and H, at 450 eV, in a periodic amorphous cell of about 72 metal atoms, made self-consistent at the one k-point (¼, ¼, ¼). Each run begins with a rough one in PBEsol, which in a charged cell gives a BRMIX warning, as it starts from neutral atoms. Every run is a single point at a structure that r²SCAN relaxed in our DFT code, in a cell that a learned potential had quenched. A defect's structure is a minimum from a search about one site. It needn't be the lowest there, nor its charge the stable one. The cell has one defect for about 100 O, and a uniform background cancels any charge. Its O are matched to the perfect film's by the least movement, which also names any vacant site, and a distance from the defect is from the nearest of that site and its H. r²SCAN and LAK are meta-GGAs, and HSE06 is a screened hybrid. A shift is a core electron's binding energy, as XPS sees it, less its element's mean in the perfect cell. An initial-state shift has no hole, and is that of the depth of r²SCAN's 1s level, for the metals too. A shift with the hole comes from the cost in total energy of taking an electron from one atom's O 1s, In 3d, Ga 2p or Zn 2p shell and out of the cell, while the valence electrons relax, without spin, and the atoms and the other core electrons are held. That cost less the 1s level's depth is set against its mean over eight O, or two atoms of that metal, drawn at random from the perfect cell, and the difference is added to the initial-state shift. A defect's cell is aligned with the perfect one on the levels of the half of the atoms that lie furthest from the defect. The atoms described are any hydroxyl's O, the nearest metal to any H on metal and, where electrons are trapped, the nearby metal or pair of metals whose spheres gain most s electrons in r²SCAN. Beside an H, those must also match the metals that hold the electrons in our DFT code. If that leaves no O or no metal, the most changed one is added, which is that within 4 Å whose 1s level the defect moves most, up or down. In, Ga and Zn count as bonded to O within 2.65, 2.35 and 2.5 Å, and to H within 2.45, 2.2 and 2.25, and H to O within 1.3.", "film's_making": "The film is modelled by 8 cubic, periodic and stoichiometric cells of 168 atoms, with no surface and no hydrogen of their own. A learned potential cooled each from a melt, at 10 K/ps from 1,900 to 700 K, in a swollen box that it then released, which left it less dense, with wider voids. r²SCAN relaxed the cells to zero pressure, though a cube keeps a shear stress of about 1 GPa, and aged them: it put a vacancy (neutral, and +2) or a proton at each O, or a hydride beside each metal atom, relaxed, undid that and relaxed again, and kept any form that was over 0.04 eV lower with no O–O or metal–metal bond. A wider search can still find lower ones. A sputtered or ALD film isn't made so, and its structure may differ.", "known_errors": "An initial-state shift can have the wrong sign beside a defect: in our first 450 or so defects, r²SCAN's hole added 0.4 to 1.0 eV at a hydroxyl, and took 0.3 to 1.0 eV from a metal with trapped electrons, 0.2 ± 0.1 from a hydride's metal and 0.1 ± 0.2 from an O beside a vacancy. Beside a charged defect that was alone, with no free carriers, the shifts would be roughly 0.2 eV higher for each positive charge and lower for each negative one, which can be 100% of them, and that isn't added. The few drawn atoms leave the zero of the shifts with a hole unsure by about 0.04 eV, or 8% of a shift of 0.5 eV. In five defects' cells, a cutoff of 600 eV or four k-points moved r²SCAN's shifts by at most 0.01 eV, or 2% of their mean size. Between gases, such shifts were within about 5% of those of PySCF with all electrons, though each metal had only two or three gases. No larger cell was tried, and no second code has repeated a film.", "lab_check": "Against hydroxyls' measured O 1s shifts in eight crystalline hydroxides and oxyhydroxides, r²SCAN's were 14% (0.16 eV) off on average, mostly too small, which passes our bar of 25%. LAK's and HSE06's were 12% off. In amorphous InGaZnO₄, ZnGa₂O₄ and ZnAl₂O₄, seven separations of O 1s from a metal's line, less the same in that metal's own oxide, were 92% (0.23 eV) off in r²SCAN, which misses that bar, though the sources themselves scatter by 0.1 to 0.3 eV. The shifts of metal–metal bonds in GaSe and InSe had the right sign and were 33% too small, but are too few for a test. No shift at a vacancy or a hydride was checked.", "series": "XPS shifts: oxygen vacancies in amorphous InGaZnO₄ of low density (5.24 g/cm³)", "cell": {"name": "cell 3, site 140", "atoms_with_no_defect": "In24 Ga24 Zn24 O96", "side_Å": 13.47, "film's_density_g/cm³": 5.24}, "charge": "0", "metals_about_the_vacant_site_in_the_perfect_film": "Ga2Zn", "atoms_within_4_Å_of_the_defect_or_described_below,_by_their_numbers_in_this_cell,_xyz_in_Å": "the vacant site: 0.00 0.00 0.00; Ga 34: -0.84 1.15 0.94; Ga 46: 0.61 -1.43 0.90; Zn 70: 1.12 1.47 -0.41; O 133: -1.12 -0.69 1.54; O 158: 1.91 -0.11 1.16; O 159: 1.11 -2.11 -0.73; O 105: 1.81 0.69 -2.04; Zn 49: 1.18 -1.05 -2.39; O 117: 0.22 1.72 2.60; O 140: -2.46 1.90 1.43; O 144: 0.85 -2.57 2.34; Zn 51: 1.82 0.58 3.06; O 93: 1.77 3.16 0.24; Ga 40: -2.22 -0.74 3.09", "atoms": [{"line": "O 1s of atom 133", "is": "the most changed O within 4 Å", "neighbours_(and_how_many_O_each_metal_has)": "Ga at 1.90 Å (4 O), Ga at 1.96 Å (3 O), Ga at 1.99 Å (4 O)", "from_the_defect_Å": 2.03, "in_the_perfect_film": "Ga at 1.82 Å (4 O), Ga at 1.85 Å (4 O), In at 2.29 Å (5 O)", "moved_from_there_Å": 0.86, "initial-state_shift_in_r²SCAN_eV": 0.62, "of_which_the_change_from_the_perfect_film_eV": 0.64, "shift_with_the_hole_eV": {"r²SCAN": 0.47, "LAK": 0.48, "HSE06": 0.48}}, {"line": "Ga 2p of atom 34", "is": "a metal with a share of the trapped electrons", "neighbours": "O at 1.85, 1.96 and 2.06 Å; nearest metal Zn at 2.41 Å", "from_the_defect_Å": 1.71, "in_the_perfect_film": "O at 1.82, 1.82, 1.85 and 1.95 Å; nearest metal Ga at 3.03 Å", "moved_from_there_Å": 0.7, "s_electrons_gained_in_r²SCAN": 0.17, "initial-state_shift_in_r²SCAN_eV": 0.03, "of_which_the_change_from_the_perfect_film_eV": -0.03, "shift_with_the_hole_eV": {"r²SCAN": -0.45, "LAK": -0.44, "HSE06": -0.53}}, {"line": "Zn 2p of atom 70", "is": "a metal with a share of the trapped electrons", "neighbours": "O at 1.92, 1.93 and 2.37 Å; nearest metal Ga at 2.41 Å", "from_the_defect_Å": 1.9, "in_the_perfect_film": "O at 1.86, 1.93, 2.03 and 2.12 Å; nearest metal Ga at 2.77 Å", "moved_from_there_Å": 0.65, "s_electrons_gained_in_r²SCAN": 0.06, "initial-state_shift_in_r²SCAN_eV": 0.43, "of_which_the_change_from_the_perfect_film_eV": 0.56, "shift_with_the_hole_eV": {"r²SCAN": -0.18, "LAK": -0.22, "HSE06": -0.28}}], "other_atoms_within_4_Å": {"columns": "the atom (and its neighbours), its distance from the defect in Å, its initial-state shift in r²SCAN, and the change in that from the perfect film, in eV", "rows": ["Ga 46 (4 O) 1.80 0.45 0.43", "O 158 (InGaZn2) 2.24 0.29 0.17", "O 159 (GaZn2) 2.49 -0.03 0.21", "O 105 (InZn2) 2.81 -0.01 0.02", "Zn 49 (4 O) 2.86 0.16 -0.01", "O 117 (Ga2Zn2) 3.13 0.29 -0.45", "O 140 (Ga2Zn) 3.42 0.04 0.05", "O 144 (InGa2) 3.58 0.43 -0.05", "Zn 51 (4 O) 3.61 0.01 0.06", "O 93 (InZn2) 3.63 -0.78 -0.18", "Ga 40 (4 O) 3.88 0.62 0.69"]}, "initial-state_shifts_in_r²SCAN_of_the_cell's_95_O": {"mean_change_from_the_perfect_film_of_the_8_within_4_Å_eV": 0.05, "greatest_eV": {"here": 1.05, "at_the_same_sites_in_the_perfect_film": 1.15}, "number_over_+0.8_eV": {"here": 3, "at_the_same_sites_in_the_perfect_film": 4}}, "mean_seconds_for_one_hole_on_16_vCPUs,_with_the_last_two_starting_from_r²SCAN's_orbitals": {"the start in PBEsol": 292, "r²SCAN": 447, "LAK": 443, "HSE06": 2731}, "run_times": ["r²SCAN ground state, with core levels and field gradients, in VASP, 2 runs (167 to 168 atoms): 739 to 925 s each on 16 vCPUs (AMD EPYC, Intel Xeon).", "single points with a core hole in r²SCAN, then LAK, then HSE06, in VASP, 3 runs (167 atoms): 3,400 to 4,523 s each on 16 vCPUs (Intel Xeon).", "LAK ground state, with core levels and field gradients, in VASP (167 atoms): 786 s on 16 vCPUs (AMD EPYC).", "HSE06 ground state, with core levels and field gradients, in VASP (167 atoms): 4,349 s on 16 vCPUs (AMD EPYC)."]}